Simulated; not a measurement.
{"material": "amorphous SiO₂/largely crystalline HfO₂ with an oxide layer of Sm, at 10.9×10¹⁴ cations/cm²", "family": "thinner and thicker dipole layers between amorphous silica and largely crystalline hafnia", "design": {"dopant": "Sm", "codopant": null, "share": 50, "cations": 12}, "added_cations_1e14_per_cm2": {"Sm": 10.88}, "method": "Learned potentials made this structure. NEP89 quenched the two films, and PET-MAD relaxed them, and then, with every mass set to 25 u, melted the middle of the stack at 5000 K, held it at 3200 K for 4.5 ps, cooled it to 1400 K in 9 ps and then to 100 K, and relaxed it. r²SCAN in our DFT code at 500 eV (PAW, Γ point, dipole correction) then relaxed it for up to 12 steps, towards 0.12 eV/Å. Atoms tagged 0 stayed where the potentials put them, and those tagged 2 moved as one body. The undoped stacks' and crystalline oxides' values were calculated beforehand in our DFT code, with the same PAW files. A threshold shift is the vacuum step of a blank, which is the same stack with a layer of HfO₂, less this stack's. The learned potential is poor for open 4f shells, so it melted Y in place of Sm, and only the DFT relaxation tells the two apart. There Sm is trivalent, with its 4f electrons held in the core, so their levels are left out of the gap. The blank's layer has as many cations as this one. What HSE06 adds to the blank is taken from a blank with eight. No cell was tested for whether bonds still join the silica to the hafnia.", "check_against_measurements": "At this dose the method failed its check. With La, Al and Y, mean shifts from the blank were 0.37 V off, where predicting no shift gives 0.29, though the three came out in the measured order. From the stack with no layer, which wasn't the check's zero, they were 0.20 V off. The measured values were interpolated or scaled from other doses, and the other elements and quantities are unchecked at this one. No measured shift was compared for Sm.", "limits": "There is no silicon channel, gate metal or fixed charge, and the layer was put at the interface by hand. The potentials have no explicit long-range electrostatics. PET-MAD's energies favour large dipoles more than r²SCAN's do, so it probably exaggerates differences between layers. The slab's free faces can set its gap. The melt's height is fixed by an assumed volume for each oxide, which the added thickness mostly repeats.", "note": "This is one small glass. Its step scatters from glass to glass by 0.6 to 1.2 V, depending on the layer, so only the mean of many is a prediction. A state's shares are as our DFT code divides it among the atoms, and another division would give other shares.", "caution": "Some of these results are doubtful; see the notes after them.", "zero_of_the_shifts": "The blank only adds HfO₂ to HfO₂, which should shift nothing, yet its vacuum step lies 0.41 ± 0.05 V from that of the stack with no layer, for an unknown cause. So the zero of these shifts is unsure by about that much, and those from the blank were mostly more negative than the measured ones.", "threshold_shift_of_all_cells_V": {"mean": -0.687, "standard_error": 0.083, "cells": 125, "mean_from_the_stack_with_no_layer": -0.275}, "r2SCAN": {"vacuum_step_hafnia_less_silica_eV": -1.649, "slab_gap_eV": 4.283, "highest_filled_state_shares": {"O": 0.94, "Si": 0.0, "Hf": 0.0, "Sm": 0.05}, "lowest_empty_state_shares": {"O": 0.39, "Si": 0.0, "Hf": 0.6, "Sm": 0.0}, "threshold_shift_V": -0.673, "largest_force_left_eV_per_angstrom": 0.582, "dopants": {"Sm": {"effective_coordination_number": 5.61, "oxygen_bond_angstrom": 2.34, "share_of_its_oxygens_on_Si": 0.3, "share_of_its_oxygens_on_Hf": 0.57}}, "Si_O_Si_bridges": 43, "oxygens_on_one_Si": 10, "O_O_bonds": 0}, "structure_from_the_learned_potentials": {"cell_angstrom": [10.5, 10.5, 31.0], "elements": "O O O O O Si Si O Si Si Si Si O O O O O O Si O O O Si O Si Si O Si Si O O O O O O Si O O O O Si O O O O Si Si Si O O O Si Si Si O O O O O O O Si O O O Si O O Si Si O O Hf Hf O Hf Hf O Hf O O O O O Hf O O O O Hf O O Hf Hf Hf Hf Hf O Hf O O Hf Hf O O O O O O O O Hf O O Hf O Hf O O O O O Hf O O Hf O O O O O Hf O O O O Hf O Hf O O O Hf O O O Sm O Sm O Sm O O O O Sm Sm O O O O O Sm Sm Sm Sm O Sm O O Sm O O Sm", "tags": "111000101010110100111100010011000101110011101011010100111101110001110000212121122211121111122121111122212111222222222221211111122122211121121222111111111111111111111111111111", "positions_angstrom": [[7.293, 0.832, 9.946], [1.38, 7.645, 10.12], [10.027, 8.45, 12.699], [3.056, 2.138, 5.493], [9.836, 2.84, 7.786], [6.588, 8.017, 8.742], [9.311, 7.01, 12.483], [6.633, 6.939, 7.538], [2.798, 8.216, 9.556], [5.746, 5.693, 7.05], [4.246, 5.738, 13.573], [9.728, 3.36, 6.231], [9.148, 9.855, 10.765], [3.798, 10.248, 13.022], [7.892, 8.933, 8.588], [2.282, 0.149, 10.992], [4.562, 0.267, 6.66], [6.863, 2.815, 7.726], [9.844, 4.675, 14.391], [1.932, 2.512, 12.055], [5.034, 4.964, 14.78], [6.388, 7.318, 10.18], [1.737, 2.535, 6.326], [1.404, 1.349, 7.403], [3.181, 6.99, 6.906], [0.734, 6.152, 10.24], [0.522, 5.616, 8.735], [4.098, 9.515, 7.527], [9.483, 9.953, 12.35], [6.003, 8.85, 12.35], [2.936, 9.624, 8.678], [5.341, 8.984, 8.416], [10.031, 4.957, 6.356], [0.217, 0.583, 12.433], [1.696, 6.51, 6.505], [1.192, 1.264, 11.284], [3.685, 8.508, 10.882], [3.473, 7.012, 14.229], [3.284, 7.019, 8.54], [5.412, 4.876, 8.412], [3.745, 10.049, 11.432], [0.472, 1.741, 9.93], [9.608, 6.252, 13.91], [1.871, 3.975, 7.095], [3.1, 4.666, 13.091], [6.883, 3.196, 6.131], [1.758, 4.12, 12.378], [3.639, 8.206, 15.321], [3.531, 8.483, 6.404], [0.451, 4.089, 13.354], [0.426, 2.668, 5.371], [6.263, 7.384, 11.808], [5.512, 3.273, 8.526], [0.095, 1.511, 8.358], [9.902, 6.3, 11.151], [7.724, 6.945, 12.378], [1.584, 5.01, 11.04], [8.403, 3.992, 14.575], [6.562, 4.777, 6.001], [4.858, 0.429, 10.679], [8.398, 10.26, 13.493], [8.403, 10.276, 9.381], [9.449, 0.382, 8.26], [4.343, 6.039, 6.326], [8.344, 2.953, 5.523], [6.077, 1.476, 10.868], [5.633, 2.838, 10.074], [5.219, 6.232, 12.375], [0.892, 5.282, 7.196], [4.426, 1.811, 6.284], [4.299, 2.592, 7.707], [5.72, 2.302, 5.436], [7.493, 1.848, 25.199], [0.493, 2.922, 21.441], [2.24, 0.704, 25.619], [0.616, 8.194, 21.387], [3.992, 1.854, 25.199], [5.771, 9.116, 21.904], [9.24, 0.284, 20.109], [2.237, 5.958, 25.626], [0.49, 3.107, 23.62], [9.24, 8.397, 25.568], [9.474, 5.847, 18.257], [4.027, 1.619, 19.747], [4.004, 2.884, 21.42], [5.745, 0.704, 25.622], [2.14, 0.179, 17.868], [0.381, 9.544, 19.841], [2.215, 1.862, 21.702], [7.462, 2.81, 21.491], [9.262, 1.727, 21.64], [0.488, 5.633, 23.812], [3.988, 7.108, 25.196], [0.507, 1.439, 17.515], [9.241, 9.765, 24.09], [0.578, 4.49, 17.727], [7.694, 8.244, 21.517], [5.757, 4.303, 21.867], [9.039, 5.461, 20.198], [7.221, 6.574, 20.532], [9.238, 5.956, 25.629], [0.489, 1.85, 25.199], [5.742, 9.769, 24.094], [2.21, 6.967, 21.88], [5.74, 5.96, 25.626], [2.226, 9.52, 21.958], [0.366, 0.856, 15.614], [1.275, 7.238, 19.642], [7.493, 0.382, 23.801], [5.74, 3.146, 25.574], [9.241, 3.142, 25.582], [2.239, 9.771, 24.09], [2.237, 8.399, 25.562], [0.489, 8.359, 23.609], [7.491, 7.105, 25.199], [0.489, 0.386, 23.804], [9.24, 4.515, 24.107], [7.5, 3.105, 23.62], [5.736, 8.4, 25.568], [4.302, 6.616, 20.489], [3.991, 8.36, 23.61], [2.275, 4.314, 21.883], [2.41, 5.639, 20.275], [7.493, 4.088, 19.786], [2.308, 5.52, 18.065], [3.848, 8.227, 21.546], [9.193, 4.255, 21.897], [7.495, 8.354, 23.612], [3.989, 5.632, 23.813], [5.73, 1.744, 21.753], [3.994, 0.386, 23.806], [5.74, 4.52, 24.104], [2.242, 3.145, 25.574], [7.636, 9.372, 19.893], [9.472, 7.012, 21.405], [7.521, 1.517, 19.818], [0.488, 7.107, 25.196], [7.618, 8.411, 16.29], [5.76, 5.313, 19.94], [9.239, 0.699, 25.62], [9.286, 9.535, 21.923], [7.492, 5.632, 23.812], [2.237, 4.518, 24.103], [3.992, 3.108, 23.617], [5.689, 0.174, 17.906], [3.91, 9.29, 19.856], [2.293, 0.62, 14.412], [5.081, 8.943, 15.308], [7.569, 2.163, 17.706], [4.103, 1.501, 15.167], [5.807, 8.511, 17.404], [5.776, 6.163, 18.083], [9.17, 0.448, 17.911], [9.657, 3.031, 17.594], [3.692, 7.52, 16.831], [5.714, 0.18, 20.146], [5.989, 10.352, 13.834], [6.291, 1.756, 12.471], [0.495, 4.46, 19.939], [4.005, 4.22, 19.773], [1.902, 2.932, 17.316], [5.617, 3.25, 16.998], [4.245, 5.167, 16.978], [2.254, 0.347, 20.15], [6.357, 3.032, 14.662], [9.058, 6.832, 16.345], [7.277, 1.261, 15.597], [8.965, 10.155, 15.757], [2.38, 9.188, 15.374], [0.053, 5.037, 15.829], [4.066, 1.579, 17.37], [10.381, 8.387, 16.582], [0.409, 1.66, 19.721], [1.642, 8.444, 17.764]]}, "structure_after_r2SCAN": {"cell_angstrom": [10.5, 10.5, 31.0], "elements": "O O O O O Si Si O Si Si Si Si O O O O O O Si O O O Si O Si Si O Si Si O O O O O O Si O O O O Si O O O O Si Si Si O O O Si Si Si O O O O O O O Si O O O Si O O Si Si O O Hf Hf O Hf Hf O Hf O O O O O Hf O O O O Hf O O Hf Hf Hf Hf Hf O Hf O O Hf Hf O O O O O O O O Hf O O Hf O Hf O O O O O Hf O O Hf O O O O O Hf O O O O Hf O Hf O O O Hf O O O Sm O Sm O Sm O O O O Sm Sm O O O O O Sm Sm Sm Sm O Sm O O Sm O O Sm", "tags": "111000101010110100111100010011000101110011101011010100111101110001110000212121122211121111122121111122212111222222222221211111122122211121121222111111111111111111111111111111", "positions_angstrom": [[7.39, 0.872, 9.891], [1.4, 7.669, 10.116], [10.227, 8.435, 12.568], [3.056, 2.138, 5.493], [9.836, 2.84, 7.786], [6.588, 8.017, 8.742], [9.447, 7.021, 12.432], [6.633, 6.939, 7.538], [2.819, 8.218, 9.55], [5.746, 5.693, 7.05], [4.364, 5.821, 13.505], [9.728, 3.36, 6.231], [9.243, 9.826, 10.69], [3.994, 10.19, 12.96], [7.892, 8.933, 8.588], [2.472, 0.217, 10.96], [4.562, 0.267, 6.66], [6.863, 2.815, 7.726], [10.146, 4.811, 14.409], [2.074, 2.556, 11.999], [5.155, 5.075, 14.711], [6.462, 7.269, 10.149], [1.737, 2.535, 6.326], [1.404, 1.349, 7.403], [3.181, 6.99, 6.906], [0.798, 6.157, 10.216], [0.522, 5.616, 8.735], [4.098, 9.515, 7.527], [9.679, 9.933, 12.234], [6.11, 8.83, 12.275], [2.936, 9.624, 8.678], [5.341, 8.984, 8.416], [10.031, 4.957, 6.356], [0.38, 0.573, 12.341], [1.696, 6.51, 6.505], [1.342, 1.295, 11.223], [3.752, 8.485, 10.843], [3.694, 7.18, 14.077], [3.284, 7.019, 8.54], [5.412, 4.876, 8.412], [3.901, 10.018, 11.382], [0.553, 1.752, 9.904], [9.775, 6.321, 13.861], [1.871, 3.975, 7.095], [3.19, 4.753, 13.064], [6.883, 3.196, 6.131], [1.884, 4.166, 12.318], [3.761, 8.333, 15.224], [3.531, 8.483, 6.404], [0.556, 4.114, 13.264], [0.426, 2.668, 5.371], [6.388, 7.365, 11.769], [5.512, 3.273, 8.526], [0.095, 1.511, 8.358], [9.964, 6.24, 11.117], [7.856, 6.972, 12.358], [1.714, 5.04, 10.975], [8.711, 4.25, 14.892], [6.562, 4.777, 6.001], [5.011, 0.387, 10.619], [8.616, 10.239, 13.376], [8.435, 10.258, 9.358], [9.449, 0.382, 8.26], [4.343, 6.039, 6.326], [8.344, 2.953, 5.523], [6.178, 1.487, 10.8], [5.641, 2.841, 10.065], [5.366, 6.184, 12.287], [0.892, 5.282, 7.196], [4.426, 1.811, 6.284], [4.299, 2.592, 7.707], [5.72, 2.302, 5.436], [8.127, 2.094, 25.022], [1.085, 3.078, 21.278], [2.874, 0.95, 25.441], [1.116, 8.389, 21.309], [4.626, 2.101, 25.022], [6.376, 9.339, 21.746], [9.84, 0.502, 19.929], [2.871, 6.204, 25.449], [1.123, 3.354, 23.443], [9.874, 8.644, 25.391], [9.921, 5.914, 18.096], [4.634, 1.887, 19.557], [4.624, 3.154, 21.206], [6.378, 0.95, 25.445], [2.634, 0.327, 17.584], [0.974, 9.599, 19.642], [2.853, 2.1, 21.513], [8.132, 3.104, 21.296], [9.876, 1.948, 21.505], [1.121, 5.879, 23.635], [4.621, 7.354, 25.019], [1.028, 1.608, 17.314], [9.874, 10.012, 23.913], [1.021, 4.669, 17.562], [8.293, 8.478, 21.363], [6.35, 4.609, 21.671], [9.824, 5.815, 20.13], [7.87, 6.888, 20.253], [9.871, 6.202, 25.452], [1.123, 2.097, 25.022], [6.375, 10.015, 23.916], [2.808, 7.231, 21.611], [6.373, 6.206, 25.449], [2.858, 9.72, 21.78], [0.713, 1.072, 15.449], [1.211, 7.071, 19.759], [8.126, 0.629, 23.624], [6.373, 3.392, 25.396], [9.875, 3.389, 25.405], [2.873, 10.018, 23.913], [2.87, 8.645, 25.385], [1.123, 8.605, 23.432], [8.124, 7.351, 25.021], [1.123, 0.632, 23.627], [9.873, 4.761, 23.93], [8.133, 3.352, 23.443], [6.37, 8.646, 25.391], [4.896, 6.832, 20.279], [4.624, 8.606, 23.433], [2.92, 4.558, 21.71], [2.911, 5.828, 20.136], [8.174, 4.399, 19.685], [2.624, 5.899, 18.036], [4.484, 8.443, 21.357], [9.85, 4.502, 21.752], [8.128, 8.601, 23.435], [4.623, 5.878, 23.636], [6.361, 2.074, 21.573], [4.627, 0.632, 23.629], [6.374, 4.766, 23.927], [2.876, 3.392, 25.397], [8.295, 9.602, 19.741], [9.954, 7.254, 21.558], [8.202, 1.788, 19.652], [1.122, 7.353, 25.019], [7.721, 8.554, 16.059], [6.434, 5.567, 19.76], [9.872, 0.945, 25.443], [9.92, 9.791, 21.754], [8.126, 5.878, 23.635], [2.871, 4.765, 23.926], [4.626, 3.354, 23.44], [6.315, 0.424, 17.733], [4.576, 9.432, 19.606], [2.636, 0.789, 14.296], [5.094, 9.26, 15.33], [8.08, 2.382, 17.414], [4.645, 1.701, 14.87], [5.959, 8.688, 17.376], [6.4, 6.309, 17.816], [9.781, 0.555, 17.772], [10.215, 3.175, 17.43], [3.908, 7.593, 16.696], [6.377, 0.448, 19.995], [6.286, 10.4, 13.796], [6.481, 1.804, 12.359], [1.091, 4.504, 19.777], [4.603, 4.492, 19.5], [2.46, 3.176, 17.117], [6.07, 3.422, 16.803], [4.575, 5.239, 16.973], [2.86, 0.517, 19.918], [6.548, 3.14, 14.459], [8.876, 6.695, 16.297], [7.678, 1.401, 15.394], [9.337, 10.138, 15.629], [2.431, 9.224, 15.249], [0.556, 5.218, 15.68], [4.577, 1.705, 17.15], [10.424, 8.266, 16.48], [0.986, 1.793, 19.548], [1.713, 8.369, 17.623]]}, "notes_on_the_results": {"known_limit": "Where our DFT code holds a lanthanide's 4f shell in the core, it uses pslibrary's PAW files with an added f projector. That projector was set by agreement with VASP, so a repeat in VASP isn't wholly independent. "}, "run_times": ["melt and quench of 2 cells with the learned potential PET-MAD, 64 runs (174 atoms): 2,109 to 6,602 s each on 4 vCPUs (AMD EPYC, Intel Xeon).", "r²SCAN relaxation in our DFT code, 126 runs (174 atoms): 210 to 1,578 s each on 16 vCPUs (AMD EPYC, Intel Xeon).", "HSE06 single point in our DFT code, 4 runs (174 atoms): 785 to 1,140 s each on 16 vCPUs (AMD EPYC, Intel Xeon)."]}